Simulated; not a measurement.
{"formula": "BaLaMnTe4", "space_group": "P2_1/m", "property": "electric field gradients and quadrupole couplings", "method": {"name": "r²SCAN+rVV10", "program": "dft", "known_error": "In our tests on 74 crystals, none a known magnet or with a U, 83 quadrupole couplings lay typically 10% from the measured ones, but small ones can be far off, and in four salts with nearly degenerate d orbitals Fe's Mössbauer splittings were mostly 1.6 to 3 times too large."}, "notes": ["The gradients are for atoms at rest. Vzz is the tensor's principal value of largest size. A coupling is the size of eQVzz/h, for the isotope's tabulated quadrupole moment Q (Stone, IAEA, INDC(NDS)-0833, 2021). A site's number counts its element's sites in the structure's order.", "Spin–orbit coupling is left out, which can move the gradients at and beside Te. In our tests it moved some heavy elements' by next to nothing, and Bi's in Bi₂Se₃ by over half.", "The gradients are those of the magnetic state, whose order, uneven filling of the orbitals or slight distortion can give a site a gradient or an asymmetry that the structure's symmetry forbids. Where it makes a site's atoms differ, the largest is given. An NQR line leaves out the hyperfine field of that order, which would split it.", "The remaining notes are on the crystal's structure and ground state.", "The ground state leaves out spin–orbit coupling, which may narrow or close its gap.", "Without a U, the gap in r²SCAN+rVV10 of a compound with moments on an open d shell can be several times too narrow.", "r²SCAN+rVV10 can choose the wrong magnetic order, or give one to a crystal that really has none."], "caution": "The crystal's structure or ground state is in some doubt; see the notes after the results.", "structure": {"cell": {"a": 7.85, "b": 6.594, "c": 9.622, "beta": 107.51}, "sites": [["Ba", "2e", 0.2447, 0.25, 0.4378], ["La", "2e", 0.2385, 0.25, 0.9376], ["Mn", "2e", 0.7565, 0.25, 0.8172], ["Te", "2e", 0.9265, 0.25, 0.0993], ["Te", "2e", 0.9298, 0.25, 0.6217], ["Te", "4f", 0.4819, 0.5091, 0.7669]], "relaxed_in": "r²SCAN+rVV10", "starting_structure": "a calculated one from the Alexandria database"}, "values": {"sites": {"Ba": {"Vzz_1e21_V_per_m2": 3.69, "asymmetry": 0.6, "isotope": "137Ba", "quadrupole_coupling_size_MHz": 21.1, "highest_NQR_line_MHz": 11.1}, "La": {"Vzz_1e21_V_per_m2": 4.09, "asymmetry": 0.42, "isotope": "139La", "quadrupole_coupling_size_MHz": 20.4, "highest_NQR_line_MHz": 4.28}, "Mn": {"Vzz_1e21_V_per_m2": 4.58, "asymmetry": 0.28, "Vzz_axis": "along b", "isotope": "55Mn", "quadrupole_coupling_size_MHz": 36.6, "highest_NQR_line_MHz": 10.8}, "Te1": {"Vzz_1e21_V_per_m2": -5.07, "asymmetry": 0.14}, "Te2": {"Vzz_1e21_V_per_m2": 8.07, "asymmetry": 0.74}, "Te3": {"Vzz_1e21_V_per_m2": 35.9, "asymmetry": 0.19}}}, "ground_state": {"method": "r²SCAN+rVV10", "program": "dft", "energy_above_hull_meV_per_atom": 39, "magnetic_order": "antiferromagnetic"}, "notes_on_the_results": {"notes": ["By Löwdin's projections, Mn's d orbitals hold 5.45 electrons, and dxy + dx²−y² − (dxz + dyz)/2 − dz² is +0.06, with z along the axis of Vzz. These counts move charge from anions to cations, so they compare only between sites with like neighbours, and to about 0.03 electron. A positive imbalance makes Vzz more positive, but uneven p orbitals, which aren't counted, often outweigh it.", "The remaining notes are on the crystal's structure and ground state.", "In its magnetic order, a distortion shifts atoms by up to 0.02 Å, which is averaged out in the structure that is given."]}, "run_times": {"this_property": ["r²SCAN+rVV10 single point with electric field gradients (28 atoms, 45 k-points, spin-polarised): 93 s on 16 vCPUs (AMD EPYC).", "r²SCAN+rVV10 single point (28 atoms, 45 k-points, spin-polarised): 2.6 min on 16 vCPUs (AMD EPYC).", "Together these used 66 vCPU-minutes."]}}